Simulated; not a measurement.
{"film": "amorphous InGaZnO₄ of low density (4.75 g/cm³)", "defect": "one added H", "method": "Plane-wave PAW DFT in VASP 6.6.1, with the potentials In_d, Ga_d_GW, Zn, O and H, at 450 eV, in a periodic amorphous cell of about 72 metal atoms, made self-consistent at the one k-point (¼, ¼, ¼). Each run begins with a rough one in PBEsol, which in a charged cell gives a BRMIX warning, as it starts from neutral atoms. Every run is a single point at a structure that r²SCAN relaxed in our DFT code, in a cell that a learned potential had quenched. A defect's structure is a minimum from a search about one site. It needn't be the lowest there, nor its charge the stable one. The cell has one defect for about 100 O, and a uniform background cancels any charge. Its O are matched to the perfect film's by the least movement, which also names any vacant site, and a distance from the defect is from the nearest of that site and its H. r²SCAN and LAK are meta-GGAs, and HSE06 is a screened hybrid. A quadrupole coupling, as NMR sees it, is C_Q = eQV_zz/h, where V_zz is the largest principal value in size of the electric field gradient at the nucleus, with the atoms at rest and no spin. η is that tensor's asymmetry, from 0 to 1, and near 1 the sign of C_Q means little. Q is 2.85783 for ²H, −25.58 for ¹⁷O, 772 for ¹¹⁵In, 107 for ⁷¹Ga and 122 for ⁶⁷Zn, in mb (Pyykkö, Mol. Phys. 116, 1328, 2018), the last good to 8%. The cores are frozen, so their polarisation is left out. The atoms described are any H, any hydroxyl's O, the nearest metal to any H on metal and, where electrons are trapped, the nearby metal or pair of metals whose spheres gain most s electrons in r²SCAN. Beside an H, those must also match the metals that hold the electrons in our DFT code. If that leaves no O or no metal, the most changed one is added, which is that within 4 Å whose 1s level the defect moves most, up or down. In, Ga and Zn count as bonded to O within 2.65, 2.35 and 2.5 Å, and to H within 2.45, 2.2 and 2.25, and H to O within 1.3.", "film's_making": "The film is modelled by 8 cubic, periodic and stoichiometric cells of 168 atoms, with no surface and no hydrogen of their own. A learned potential cooled each from a melt, at 10 K/ps from 1,900 to 700 K, in a swollen box that it then released, which left it less dense, with wider voids. r²SCAN relaxed the cells to zero pressure, though a cube keeps a shear stress of about 1 GPa, and aged them: it put a vacancy (neutral, and +2) or a proton at each O, or a hydride beside each metal atom, relaxed, undid that and relaxed again, and kept any form that was over 0.04 eV lower with no O–O or metal–metal bond. A wider search can still find lower ones. A sputtered or ALD film isn't made so, and its structure may differ.", "known_errors": "Against PySCF's r²SCAN with all electrons in 11 small molecules, the gradients at In, Ga and Zn were on average 10 to 12% too small with the usual potentials, and 2 to 4% with semicore ones, which free the next s and p shells. With either they were about 4% too small at O, and 3% too large at H. In four cells of amorphous InGaZnO₄, semicore potentials raised In's by 10%, Ga's by 9% and Zn's by 4%. No value here is corrected for that. In five defects' cells with the usual potentials, a cutoff of 600 eV or four k-points moved an element's in r²SCAN by under 1% on average. No larger cell was tried, and no second code has repeated a film.", "lab_check": "Against seven measured couplings of Zn, Ga and O in crystalline oxides and hydroxides, r²SCAN's median miss was 20%, which misses our bar of 15%, LAK's 20% and HSE06's 18%. r²SCAN's were 20 to 26% too small at three Ga, 43% at the one Zn, and up to 17% too large at three O. With semicore potentials, which we tried afterwards, its median miss was 18%. We found none at In or H, or in a film.", "series": "Quadrupole couplings: added H atoms in amorphous InGaZnO₄ of low density (4.75 g/cm³)", "cell": {"name": "cell 7, site 149", "atoms_with_no_defect": "In24 Ga24 Zn24 O96", "side_Å": 13.74, "film's_density_g/cm³": 4.75}, "charge": "+1", "hydrogen_is": "a hydroxyl", "atoms_within_4_Å_of_the_defect_or_described_below,_by_their_numbers_in_this_cell,_xyz_in_Å": "H 168: 0.00 0.00 0.00; O 142: -0.50 -0.46 -0.70; O 79: 1.71 0.74 1.09; Ga 28: 0.73 -1.77 -1.51; O 88: 2.28 -1.07 -0.94; In 11: -2.64 -0.33 -0.57; O 121: 0.60 -2.42 1.40; Zn 68: 2.47 1.53 -0.43; In 19: 2.38 -1.27 1.18; O 107: -0.24 -0.15 3.16; Zn 67: -0.82 0.19 -3.07; O 146: -2.94 0.70 1.25; O 98: 0.49 -1.15 -3.20; Ga 26: -0.31 -2.02 2.92; In 20: 1.57 0.91 3.26; O 149: 0.38 -3.53 -1.17; O 114: -0.35 1.98 -3.16; In 10: -2.29 0.10 3.04; O 81: -2.53 -0.64 -2.83; O 127: -3.30 1.51 -1.40; Zn 56: -3.02 2.45 0.48", "about_this_form": ["A wider search in r²SCAN has since found a lower form at this site and charge."], "nuclei": [{"nucleus": "²H of atom 168", "is": "a hydroxyl's H", "neighbours_(and_how_many_O_each_metal_has)": "nearest O at 0.981 and 2.16 Å; its O has Ga at 1.97 Å (4 O), In at 2.14 Å (5 O), Zn at 2.47 Å (4 O)", "C_Q_MHz": {"r²SCAN": 0.249, "LAK": 0.249, "HSE06": 0.25}, "η": {"r²SCAN": 0.09, "LAK": 0.09, "HSE06": 0.09}}, {"nucleus": "¹⁷O of atom 142", "is": "a hydroxyl's O", "neighbours_(and_how_many_O_each_metal_has)": "Ga at 1.97 Å (4 O), In at 2.14 Å (5 O), Zn at 2.47 Å (4 O); H at 0.981 Å", "from_the_defect_Å": 0.98, "in_the_perfect_film": "Ga at 1.85 Å (4 O), In at 2.02 Å (5 O), Zn at 2.07 Å (4 O)", "moved_from_there_Å": 0.2, "in_the_perfect_film_in_r²SCAN": {"C_Q_MHz": -4.69, "η": 0.61}, "C_Q_MHz": {"r²SCAN": 6.45, "LAK": 6.24, "HSE06": 6.61}, "η": {"r²SCAN": 0.82, "LAK": 0.94, "HSE06": 0.78}}, {"nucleus": "⁶⁷Zn of atom 67", "is": "the most changed metal within 4 Å", "neighbours": "O at 1.85, 1.88, 1.92 and 2.47 Å; nearest metal Ga at 2.94 Å", "from_the_defect_Å": 3.18, "in_the_perfect_film": "O at 1.89, 1.91, 1.97 and 2.07 Å; nearest metal Ga at 2.73 Å", "moved_from_there_Å": 0.21, "in_the_perfect_film_in_r²SCAN": {"C_Q_MHz": 24.4, "η": 0.55}, "C_Q_MHz": {"r²SCAN": 52.6, "LAK": 53.4, "HSE06": 53.3}, "η": {"r²SCAN": 0.3, "LAK": 0.28, "HSE06": 0.32}}], "other_atoms_within_4_Å": {"columns": "the atom (and its neighbours), its distance from the defect in Å, C_Q in MHz in the perfect film in r²SCAN, the same here in r²SCAN, LAK and HSE06, and η here in r²SCAN", "rows": ["O 79 (In2Zn) 2.16 4.69 -3.49 -3.19 -3.62 0.82", "Ga 28 (4 O) 2.44 9.3 26.0 26.3 27.0 0.25", "O 88 (InGaZn, was InGaZn2) 2.69 -3.24 -3.77 -3.53 -3.90 0.69", "In 11 (5 O) 2.72 217 -210 -209 -222 0.73", "O 121 (InGaZn) 2.86 5.14 5.10 4.73 5.29 0.36", "Zn 68 (3 O, was 4 O) 2.94 47.6 48.5 49.3 49.1 0.46", "In 19 (5 O) 2.95 134 192 188 201 0.55", "O 107 (In2Ga) 3.18 5.33 5.21 4.82 5.47 0.34", "O 146 (In2Zn) 3.27 -5.12 -5.06 -4.64 -5.30 0.95", "O 98 (InGaZn) 3.44 5.07 5.63 5.25 5.86 0.54", "Ga 26 (4 O) 3.56 14.0 14.8 14.8 15.1 0.39", "In 20 (5 O) 3.73 273 234 228 247 0.71", "O 149 (InGaZn) 3.74 5.11 5.13 4.53 5.40 0.84", "O 114 (In2Zn) 3.74 5.28 5.23 4.64 5.52 0.67", "In 10 (4 O) 3.81 -351 -335 -329 -358 0.60", "O 81 (InGaZn2) 3.85 2.80 2.76 2.51 2.92 0.86", "O 127 (In2Zn2) 3.89 2.14 2.16 1.91 2.25 0.53", "Zn 56 (4 O) 3.92 44.5 42.7 43.7 43.2 0.39"]}, "run_times": ["r²SCAN ground state, with core levels and field gradients, in VASP, 2 runs (168 to 169 atoms): 646 to 931 s each on 16 vCPUs (AMD EPYC, Intel Xeon).", "LAK ground state, with core levels and field gradients, in VASP (169 atoms): 1,193 s on 16 vCPUs (Intel Xeon).", "HSE06 ground state, with core levels and field gradients, in VASP (169 atoms): 3,696 s on 16 vCPUs (AMD EPYC)."]}